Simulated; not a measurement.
{"material": "amorphous Nb₀.₇Ta₀.₃O₂.₅ on monolayer WS₂", "family": "amorphous insulators on monolayer channels", "design": {"channel": "WS2", "host": "Nb", "guest": "Ta", "share": 0.3, "nitrogen": 0}, "what": "one periodic stack of amorphous Nb₀.₇Ta₀.₃O₂.₅ and monolayer WS₂, with two interfaces", "formula": "Nb21Ta9W12H8O79S24", "method": "A stack is periodic, with one perfect trigonal prismatic sheet of 12 formula units between the two faces of a film of the insulator. The film was melted and quenched alone by the learned potential PET-MAD, with every mass set to 25 u, and four hydrogens on each face, which extra anions balance (two H₂O in an oxide). Restraints kept it within 21 Å, the anions apart, and each hydrogen on an anion near its face. That potential, with D3's dispersion, laid the sheet on the film and set the stack's height. Then r²SCAN+rVV10 relaxed its atoms for up to about eight steps at Γ, and r²SCAN at one other k-point lined up the sheet and the film's middle by the potentials at their atoms. The insulator's edges are medians over 6 cells of the glass alone, which PET-MAD quenched and r²SCAN relaxed. They are from PBE0 with 1/ε∞ of exact exchange, in one snapshot of PET-MAD's zero-point and 300 K vibrations. The sheet is cut from the 2H crystal, as r²SCAN+rVV10 relaxes that. Its edges are the free sheet's in HSE06, each moved as spin–orbit coupling moves r²SCAN's. The code is our DFT code, but for the crystal, the spin–orbit shifts and the glass's ε∞, which are VASP's.", "check_against_measurements": {"summary": "This method failed its check, against 20 barriers for holes by photoemission on MoS₂ and WS₂ of one or more layers. A change of insulator was 1.31 eV off (root mean square), where 0.5 was allowed and predicting no change gives 1.28. The values were 1.0 eV off, and the worst, one each of TiO₂ and ZnO, 2.5 eV. Three changes of channel on silica were 0.95 eV off, against 0.57. Six conduction edges by internal photoemission were from 0.4 eV too low to 1.4 eV too high. These figures are from before hydrogen was tethered to the anions in the melt. The channel's gap, which the barrier for electrons subtracts, is unchecked, as are the density, the permittivity and the bonds.", "properties": {}}, "caveats": ["The barriers rest on the dipoles of the film's faces, which the potential and the assumed amount of hydrogen set, and the standard errors leave that out. The potential feels no long-range field, and nothing keeps a film unpolarised. So a stack's barriers are for the film's middle, between faces whose own can differ by 2 eV. An insulator that is grown on a sheet may meet it quite differently, and its screening of the sheet's gap isn't included.", "A stack has a gap if r²SCAN gives it over 0.3 eV at its one k-point. The others are averaged in, and the mean is unsound if they are the majority.", "By our own rule, a cell is partly crystallised if its cations' strongest Bragg peak is over half a perfect crystal's. Glassy ones have 0.15 to 0.4 of it, and some lie between.", "The hybrid's gaps of these glasses can miss those of real films by about 2 eV either way. Silica's is 9.9 eV against a measured 8.9 (Afanas'ev and Stesmans, 2000).", "The quick quench leaves defects in some films, such as molecules of water, or silicon with under four anions."], "this_stack": {"electron_barrier_ev": 0.07, "hole_barrier_ev": 3.089, "r2scan_gap_at_one_k_point_ev": 1.548}, "mean_of_all_stacks": {"electron_barrier_ev": 0.046, "hole_barrier_ev": 3.114, "percent_with_a_gap": 100.0}, "partly_crystallised": false, "strongest_bragg_peak_of_the_cations": 0.257, "closest_pair_across_without_hydrogen": {"atoms": "S–O", "angstrom": 2.82}, "hydrogens_on_no_anion": 0, "oxygens_with_two_or_more_hydrogens": 0, "quench_ps": 14.1, "structure_from_learned_potential": {"lattice_angstrom": [[10.97, 0.0, 0.0], [-5.485, 9.5, 0.0], [0.0, 0.0, 25.544]], "sites_fractional": [["W", 0.1664, 0.671, 0.0622], ["S", 0.833, 0.3365, 0.002], ["S", 0.833, 0.3373, 0.1238], ["W", 0.3322, 0.003, 0.0635], ["S", 0.9991, 0.6697, 0.0013], ["S", 0.0001, 0.6704, 0.1235], ["W", 0.1664, 0.1704, 0.0628], ["S", 0.8342, 0.8373, 0.0008], ["S", 0.8329, 0.8369, 0.1234], ["W", 0.3342, 0.5038, 0.062], ["S", 0.0004, 0.1709, 0.0013], ["S", 0.9994, 0.1703, 0.1239], ["W", 0.5007, 0.8371, 0.0616], ["S", 0.1661, 0.5032, 0.0017], ["S", 0.1666, 0.5042, 0.1227], ["W", 0.4997, 0.3364, 0.0629], ["S", 0.1674, 0.0042, 0.0016], ["S", 0.1657, 0.0038, 0.1243], ["W", 0.6676, 0.6709, 0.0618], ["S", 0.3341, 0.3365, 0.0014], ["S", 0.3336, 0.3382, 0.1237], ["W", 0.8336, 0.0037, 0.0623], ["S", 0.5002, 0.6698, 0.0004], ["S", 0.5021, 0.6719, 0.1218], ["W", 0.6659, 0.1698, 0.0629], ["S", 0.3328, 0.838, 0.0011], ["S", 0.3341, 0.8354, 0.1235], ["W", 0.833, 0.5035, 0.0625], ["S", 0.4978, 0.1681, 0.0029], ["S", 0.5001, 0.1705, 0.1245], ["W", 0.0002, 0.8374, 0.0625], ["S", 0.6661, 0.5028, 0.0018], ["S", 0.6666, 0.5045, 0.1235], ["W", 0.9991, 0.3359, 0.0626], ["S", 0.6671, 0.005, 0.0009], ["S", 0.666, 0.0028, 0.1235], ["O", 0.6502, 0.4613, 0.823], ["Nb", 0.8564, 0.0142, 0.5837], ["O", 0.2912, 0.6591, 0.3053], ["O", 0.5504, 0.511, 0.2666], ["O", 0.9891, 0.529, 0.3626], ["Ta", 0.3298, 0.3861, 0.4786], ["O", 0.8729, 0.7517, 0.7549], ["O", 0.5418, 0.1537, 0.8224], ["Ta", 0.6934, 0.5532, 0.7547], ["Nb", 0.4852, 0.9447, 0.6151], ["O", 0.3085, 0.5542, 0.4991], ["O", 0.3288, 0.0276, 0.2679], ["O", 0.9171, 0.1894, 0.6605], ["O", 0.6819, 0.0209, 0.5948], ["O", 0.4167, 0.5048, 0.3594], ["Ta", 0.5607, 0.7985, 0.7857], ["O", 0.3682, 0.656, 0.7515], ["O", 0.0229, 0.0737, 0.7265], ["O", 0.0543, 0.0919, 0.5997], ["O", 0.4139, 0.6696, 0.8473], ["O", 0.989, 0.2275, 0.3569], ["O", 0.9725, 0.3971, 0.4661], ["Nb", 0.7756, 0.2325, 0.633], ["O", 0.8976, 0.2223, 0.5637], ["O", 0.1641, 0.4621, 0.3864], ["Nb", 0.2927, 0.0435, 0.3317], ["O", 0.8604, 0.9726, 0.2936], ["Nb", 0.1942, 0.3104, 0.3523], ["O", 0.5186, 0.5005, 0.4536], ["O", 0.7437, 0.2787, 0.3827], ["Ta", 0.382, 0.754, 0.4852], ["O", 0.8642, 0.3403, 0.8492], ["O", 0.7765, 0.8263, 0.4089], ["O", 0.6079, 0.1242, 0.665], ["O", 0.1157, 0.5455, 0.794], ["O", 0.1856, 0.8371, 0.3487], ["O", 0.1676, 0.1214, 0.3336], ["Nb", 0.9471, 0.3543, 0.3946], ["O", 0.1563, 0.4289, 0.8802], ["O", 0.6545, 0.9024, 0.8464], ["O", 0.4583, 0.8076, 0.6632], ["Nb", 0.049, 0.3812, 0.5322], ["O", 0.5492, 0.9558, 0.4722], ["Nb", 0.6067, 0.4127, 0.3104], ["O", 0.2039, 0.8248, 0.763], ["O", 0.3006, 0.1065, 0.7698], ["Nb", 0.4274, 0.5928, 0.2862], ["Ta", 0.3695, 0.997, 0.8018], ["O", 0.5786, 0.2214, 0.4776], ["O", 0.707, 0.5736, 0.6778], ["O", 0.2517, 0.3937, 0.2876], ["O", 0.6805, 0.0949, 0.276], ["Nb", 0.723, 0.9288, 0.4514], ["O", 0.2695, 0.2821, 0.4182], ["O", 0.1343, 0.9061, 0.566], ["O", 0.7191, 0.9006, 0.7411], ["O", 0.4502, 0.2612, 0.3326], ["O", 0.3229, 0.7377, 0.4132], ["O", 0.2203, 0.3653, 0.7075], ["O", 0.0516, 0.5465, 0.5544], ["Nb", 0.2636, 0.5181, 0.8188], ["O", 0.0403, 0.8805, 0.6699], ["Ta", 0.1895, 0.6686, 0.3604], ["O", 0.5862, 0.7338, 0.3328], ["O", 0.1621, 0.3889, 0.6011], ["O", 0.6426, 0.3195, 0.9178], ["O", 0.2249, 0.7752, 0.497], ["Nb", 0.5254, 0.2554, 0.5427], ["O", 0.7136, 0.3119, 0.5763], ["O", 0.4283, 0.8231, 0.5596], ["O", 0.5874, 0.44, 0.5775], ["O", 0.8033, 0.1248, 0.4444], ["O", 0.2994, 0.9302, 0.8676], ["O", 0.8101, 0.926, 0.5192], ["O", 0.695, 0.5468, 0.3663], ["O", 0.5067, 0.3819, 0.7318], ["O", 0.3083, 0.92, 0.6587], ["O", 0.4318, 0.0903, 0.5815], ["Nb", 0.0179, 0.6484, 0.7841], ["O", 0.7103, 0.3523, 0.2717], ["Ta", 0.6867, 0.3253, 0.8522], ["Nb", 0.3192, 0.2768, 0.7401], ["O", 0.3633, 0.5713, 0.2146], ["O", 0.1323, 0.2876, 0.5013], ["O", 0.4416, 0.0583, 0.3841], ["O", 0.8424, 0.5053, 0.7576], ["O", 0.2596, 0.1822, 0.6638], ["O", 0.9397, 0.6923, 0.4795], ["O", 0.5483, 0.8054, 0.2514], ["O", 0.1355, 0.6222, 0.687], ["O", 0.3014, 0.3689, 0.8006], ["Ta", 0.0484, 0.7166, 0.5322], ["Nb", 0.8844, 0.9026, 0.7114], ["Nb", 0.6828, 0.9511, 0.3048], ["O", 0.9876, 0.6772, 0.8472], ["O", 0.3662, 0.2739, 0.5243], ["O", 0.8359, 0.4107, 0.6602], ["Ta", 0.6063, 0.1157, 0.42], ["O", 0.6417, 0.9762, 0.376], ["O", 0.8112, 0.8875, 0.6387], ["Nb", 0.1159, 0.2566, 0.6504], ["Nb", 0.1894, 0.99, 0.6307], ["Nb", 0.7518, 0.5028, 0.6186], ["O", 0.5475, 0.741, 0.452], ["O", 0.5995, 0.6484, 0.7785], ["O", 0.4686, 0.9171, 0.7684], ["O", 0.8922, 0.6543, 0.5879], ["Nb", 0.5983, 0.634, 0.3963], ["Nb", 0.2951, 0.7553, 0.7094], ["H", 0.5052, 0.8303, 0.2237], ["H", 0.7027, 0.2576, 0.2712], ["H", 0.9559, 0.0279, 0.3066], ["H", 0.2863, 0.477, 0.2092], ["H", 0.9544, 0.367, 0.865], ["H", 0.3014, 0.9113, 0.9043], ["H", 0.6147, 0.8696, 0.8806], ["H", 0.1731, 0.4488, 0.9173]]}, "structure_after_r2scan": {"lattice_angstrom": [[10.97, 0.0, 0.0], [-5.485, 9.5, 0.0], [0.0, 0.0, 25.544]], "sites_fractional": [["W", 0.1758, 0.6702, 0.0635], ["S", 0.8426, 0.3362, 0.0023], ["S", 0.843, 0.3362, 0.1253], ["W", 0.3433, 0.0036, 0.0646], ["S", 0.0089, 0.67, 0.0022], ["S", 0.0098, 0.6697, 0.1253], ["W", 0.1766, 0.17, 0.064], ["S", 0.843, 0.8362, 0.0026], ["S", 0.8434, 0.8369, 0.1257], ["W", 0.3437, 0.5035, 0.0637], ["S", 0.0095, 0.1687, 0.0022], ["S", 0.0095, 0.1699, 0.1253], ["W", 0.5095, 0.8361, 0.0639], ["S", 0.1761, 0.5027, 0.002], ["S", 0.1741, 0.5018, 0.1236], ["W", 0.51, 0.337, 0.0643], ["S", 0.1769, 0.0033, 0.0027], ["S", 0.1761, 0.0036, 0.1258], ["W", 0.6766, 0.6705, 0.0644], ["S", 0.3437, 0.3366, 0.0025], ["S", 0.3429, 0.3372, 0.1255], ["W", 0.8431, 0.0029, 0.064], ["S", 0.5108, 0.6704, 0.0023], ["S", 0.5099, 0.6696, 0.1255], ["W", 0.6762, 0.17, 0.0639], ["S", 0.3431, 0.8377, 0.0025], ["S", 0.3426, 0.8356, 0.1255], ["W", 0.843, 0.5031, 0.0638], ["S", 0.509, 0.1698, 0.0029], ["S", 0.5103, 0.1704, 0.1259], ["W", 0.0098, 0.8365, 0.0641], ["S", 0.6762, 0.5048, 0.0032], ["S", 0.6771, 0.5035, 0.1258], ["W", 0.0083, 0.335, 0.0633], ["S", 0.6763, 0.0028, 0.0026], ["S", 0.6761, 0.0028, 0.1254], ["O", 0.6636, 0.4607, 0.8098], ["Nb", 0.8625, 0.0353, 0.5824], ["O", 0.2686, 0.6576, 0.3262], ["O", 0.534, 0.5405, 0.2657], ["O", 0.0046, 0.5066, 0.3754], ["Ta", 0.2865, 0.3467, 0.4624], ["O", 0.8598, 0.7595, 0.7505], ["O", 0.5183, 0.147, 0.8351], ["Ta", 0.7029, 0.5593, 0.7427], ["Nb", 0.4984, 0.9694, 0.6176], ["O", 0.2874, 0.5598, 0.5111], ["O", 0.3133, 0.0085, 0.2678], ["O", 0.9241, 0.2203, 0.667], ["O", 0.6959, 0.0548, 0.5917], ["O", 0.4083, 0.488, 0.3567], ["Ta", 0.5603, 0.789, 0.7839], ["O", 0.3689, 0.6588, 0.748], ["O", 0.0229, 0.0816, 0.7241], ["O", 0.0558, 0.1082, 0.6044], ["O", 0.414, 0.645, 0.8408], ["O", 0.9946, 0.2339, 0.3514], ["O", 0.9875, 0.4004, 0.4746], ["Nb", 0.7907, 0.2596, 0.6297], ["O", 0.9184, 0.2496, 0.5692], ["O", 0.1777, 0.3964, 0.4113], ["Nb", 0.2757, 0.0429, 0.3288], ["O", 0.8363, 0.9556, 0.296], ["Nb", 0.1909, 0.2858, 0.3472], ["O", 0.4786, 0.4919, 0.4535], ["O", 0.7507, 0.2717, 0.3919], ["Ta", 0.3897, 0.7559, 0.4977], ["O", 0.8465, 0.3132, 0.8301], ["O", 0.7611, 0.8193, 0.4118], ["O", 0.6191, 0.1483, 0.6626], ["O", 0.1131, 0.5065, 0.7844], ["O", 0.1634, 0.8467, 0.3549], ["O", 0.1322, 0.0978, 0.3216], ["Nb", 0.9459, 0.3245, 0.4057], ["O", 0.1705, 0.4128, 0.8706], ["O", 0.6603, 0.8663, 0.8467], ["O", 0.4822, 0.8469, 0.6702], ["Nb", 0.0845, 0.4143, 0.5388], ["O", 0.5647, 0.9757, 0.4742], ["Nb", 0.5652, 0.4292, 0.3118], ["O", 0.2001, 0.8043, 0.7634], ["O", 0.3089, 0.0923, 0.7629], ["Nb", 0.3938, 0.5992, 0.2916], ["Ta", 0.366, 0.9881, 0.8057], ["O", 0.5699, 0.2271, 0.4746], ["O", 0.7142, 0.5864, 0.6658], ["O", 0.2356, 0.3979, 0.2879], ["O", 0.6681, 0.0969, 0.2839], ["Nb", 0.7273, 0.9389, 0.4528], ["O", 0.2605, 0.2194, 0.4102], ["O", 0.1148, 0.915, 0.5617], ["O", 0.7186, 0.9084, 0.7415], ["O", 0.4032, 0.2612, 0.3235], ["O", 0.3049, 0.7369, 0.4282], ["O", 0.2315, 0.3651, 0.7164], ["O", 0.0641, 0.5729, 0.5553], ["Nb", 0.274, 0.4936, 0.8084], ["O", 0.0335, 0.8834, 0.6661], ["Ta", 0.1669, 0.6877, 0.378], ["O", 0.5471, 0.7362, 0.3438], ["O", 0.1763, 0.4028, 0.6099], ["O", 0.6828, 0.3573, 0.914], ["O", 0.2636, 0.8207, 0.5162], ["Nb", 0.5084, 0.2562, 0.5393], ["O", 0.707, 0.3206, 0.5717], ["O", 0.4678, 0.8334, 0.5666], ["O", 0.5682, 0.4382, 0.572], ["O", 0.8489, 0.1321, 0.4448], ["O", 0.2669, 0.9005, 0.8663], ["O", 0.8142, 0.9347, 0.5207], ["O", 0.671, 0.5484, 0.3697], ["O", 0.5237, 0.3744, 0.7201], ["O", 0.2996, 0.9157, 0.6534], ["O", 0.4274, 0.0929, 0.5816], ["Nb", 0.0266, 0.6174, 0.7818], ["O", 0.677, 0.3662, 0.2808], ["Ta", 0.6862, 0.3264, 0.8479], ["Nb", 0.3399, 0.2699, 0.7366], ["O", 0.3221, 0.5948, 0.2226], ["O", 0.1315, 0.2819, 0.5092], ["O", 0.4356, 0.0688, 0.379], ["O", 0.8607, 0.5243, 0.7422], ["O", 0.2597, 0.1832, 0.6639], ["O", 0.03, 0.7057, 0.456], ["O", 0.5217, 0.8069, 0.2585], ["O", 0.1542, 0.619, 0.6778], ["O", 0.3351, 0.3547, 0.8007], ["Ta", 0.0652, 0.7341, 0.5242], ["Nb", 0.8792, 0.9115, 0.709], ["Nb", 0.6668, 0.9491, 0.3088], ["O", 0.9762, 0.6277, 0.8445], ["O", 0.3487, 0.251, 0.514], ["O", 0.8551, 0.4469, 0.6463], ["Ta", 0.5887, 0.1146, 0.4197], ["O", 0.6467, 0.9861, 0.3824], ["O", 0.8071, 0.9065, 0.6371], ["Nb", 0.1169, 0.2654, 0.6584], ["Nb", 0.1815, 0.9924, 0.627], ["Nb", 0.7494, 0.5147, 0.6039], ["O", 0.5459, 0.7457, 0.4613], ["O", 0.5897, 0.6369, 0.7648], ["O", 0.4736, 0.9165, 0.7767], ["O", 0.872, 0.6545, 0.5607], ["Nb", 0.5748, 0.6342, 0.4013], ["Nb", 0.2966, 0.7593, 0.706], ["H", 0.4867, 0.8269, 0.2268], ["H", 0.6776, 0.2769, 0.2807], ["H", 0.9383, 0.0119, 0.2993], ["H", 0.2441, 0.5022, 0.2149], ["H", 0.9303, 0.3283, 0.8482], ["H", 0.2797, 0.9021, 0.9037], ["H", 0.6238, 0.829, 0.8809], ["H", 0.1828, 0.4462, 0.9065]]}, "definitions": "The barrier for holes is the channel's valence edge less the insulator's, and that for electrons is the insulator's conduction edge less the channel's. By our own rule, the glass's valence edge passes over one filled level for every 20 anions, which in oxides usually puts it 0.2 to 0.7 eV under the highest, and with nitrogen can put it further. Its conduction edge passes over up to as many empty levels that are spread over fewer than ten atoms.", "run_times": ["r²SCAN and HSE06 on the channel in our DFT code, 2 runs (3 to 12 atoms): 22 to 28 s each on 16 vCPUs (AMD EPYC, Intel Xeon).", "melt, quench and vibrations of the glass with PET-MAD, 6 runs (105 atoms): 2,056 to 2,418 s each on 4 vCPUs (AMD EPYC).", "r²SCAN relaxation of the glass in our DFT code, 6 runs (105 atoms): 276 to 615 s each on 16 vCPUs (AMD EPYC, Intel Xeon).", "levels of the glass in our DFT code, once with HSE06 and twice with dielectric-dependent PBE0, 6 runs (105 atoms): 325 to 649 s each on 16 vCPUs (AMD EPYC, Intel Xeon).", "melt and quench of the film with PET-MAD, 16 runs (117 atoms): 843 to 2,628 s each on 4 vCPUs (AMD EPYC, Intel Xeon).", "relaxation of the sheet on the film with PET-MAD and D3, 16 runs (153 atoms): 377 to 620 s each on 4 vCPUs (AMD EPYC).", "r²SCAN+rVV10 relaxation of the stack in our DFT code, 16 runs (153 atoms): 57 to 118 s each on 16 vCPUs (AMD EPYC)."]}